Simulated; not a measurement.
{"formula": "LaMn2Rh3", "space_group": "P6/mmm", "property": "relaxed structure and formation energy", "method": {"name": "r²SCAN", "program": "dft", "known_error": "On magnetic metals in our tests, it missed measured formation enthalpies by 0.08 eV per atom and volumes by 2% on average. Its competing phases and elements may have used any of our builds. Put on one zero, their energies agreed within 0.13 meV per atom in nine of ten, but about one magnetic run in fifty ended in another state."}, "notes": ["A learned potential took the relaxation's first steps, and DFT finished it. No distortion of lower symmetry was looked for, except any that an order of spins or orbitals brings, so the crystal may be unstable against one.", "The hull is built from a list of measured and predicted phases of these elements, in the same method. Most of those were relaxed by a learned potential and then loosely by DFT, which in a few left the potential's cell as it was.", "In our tests the cohesive energies of 22 transition metals missed by 0.4 eV per atom on average, and a compound carries its elements' errors in proportion.", "The states at the Fermi level are averaged over about 0.1 eV.", "The formation energy is relative to double hcp La, antiferromagnetic δ-Mn (lower in r²SCAN than its usual form) and fcc Rh.", "Our list of phases has no other structure of this formula, so none was compared.", "r²SCAN can give a metal moments that are too large, or that the real one lacks, and can choose the wrong order.", "r²SCAN's large moments on Mn made several metals' volumes over 5% too large in our tests."], "caution": "Some of these results are doubtful; see the notes after them.", "values": {"formation_energy_eV_per_atom": -0.482, "energy_above_hull_meV_per_atom": 78, "cohesive_energy_eV_per_atom": 4.93, "band_gap_eV": 0.0, "states_at_fermi_level_per_eV_per_atom": 0.61, "unenhanced_sommerfeld_coefficient_mJ_per_K2_per_mol_of_atoms": 1.44, "density_g_per_cm3": 8.78, "volume_Å3_per_atom": 17.58, "magnetic_order": "antiferromagnetic", "kind_of_order_is_decided_in_this_method": true, "net_moment_μB_per_formula_unit": 0.0, "dimensions_of_bonding": 3, "is_polar": false, "nearest_neighbours_Å": {"Mn–Rh": 2.56, "La–Mn": 3.18}, "neighbours": {"La": "6 Mn at 3.18 Å, 12 Rh at 3.41 Å and 2 La at 4.02 Å", "Mn": "6 Rh at 2.56 Å, 3 La at 3.18 Å and 3 Mn at 3.18 Å", "Rh": "4 Mn at 2.56 Å, 4 Rh at 2.75 Å and 4 La at 3.41 Å [icosahedron]"}, "lowest_mixture_of_other_formulas": [{"formula": "LaRh2", "space_group": "Fd-3m", "share_of_atoms": 0.5, "formation_energy_eV_per_atom": -0.731, "structure_is_from": "the Materials Project"}, {"formula": "Mn2Rh", "space_group": "Cmcm", "share_of_atoms": 0.5, "formation_energy_eV_per_atom": -0.39, "structure_is_from": "Alexandria"}], "energy_above_that_mixture_meV_per_atom": 78}, "structure": {"cell": {"a": 5.504, "c": 4.021}, "sites": [["La", "1a", 0, 0, 0], ["Mn", "2c", "1/3", "2/3", 0], ["Rh", "3g", 0.5, 0, 0.5]], "relaxed_in": "r²SCAN", "before_relaxation": {"source": "a calculated one from the Alexandria database", "space_group": "P6/mmm", "cell": {"a": 5.498, "c": 4.021}, "sites": [["La", "1a", 0, 0, 0], ["Mn", "2c", "1/3", "2/3", 0], ["Rh", "3g", 0.5, 0, 0.5]]}}, "notes_on_the_results": {"notes": ["The relaxed crystal is itself among the listed phases, one built by analogy with a form of LaNi₂Rh₃.", "In its magnetic order, a distortion shifts atoms by up to 0.02 Å, which is averaged out in the structure that is given."]}, "run_times": {"relaxation_and_ground_state": ["The learned potential PET-OMat, first guess at the structure, which DFT may not use (6 atoms): 18 s on 4 vCPUs (AMD EPYC).", "r²SCAN single point, 10 runs (spin-polarised): from 14 s (6 atoms, 150 k-points) to 42 s (6 atoms, 1,400 k-points) on 4 vCPUs (Intel Xeon), summing to 4.0 min.", "r²SCAN single point, 6 runs (12 atoms, spin-polarised): from 6 s to 18 s (both of those: 240 k-points, light settings) on 16 vCPUs, summing to 67 s.", "r²SCAN relaxation, 5 runs (spin-polarised): from 5 s (6 atoms, 441 k-points, 5 steps) to 28 s (12 atoms, 192 k-points, 5 steps) on 16 vCPUs, summing to 81 s.", "r²SCAN single point with band energies (12 atoms, 700 k-points, bands at 182 k-points, spin-polarised): 1.9 min on 16 vCPUs (Intel Xeon).", "Together these used 88 vCPU-minutes."]}}